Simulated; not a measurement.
{"subject": "A step of wet etching: the Si–O bond of Si(NH₂)₃–OSiH₃, attacked in water by water, with 3 further water molecules", "context": "The cluster is a free molecule that stands for one site of silicon oxynitride, with no lattice to hold it. The etchant is met in rinses and every aqueous bath. Clusters and etchants are crossed systematically, so this needn't be a workable etch, and one step's rate isn't a film's etch rate.", "cluster_smiles": "N[Si:1](N)(N)[O:2][SiH3]", "etchant_smiles": "[OH2:3]", "numbered_atoms": "1 is the centre, 2 leaves it, and 3 or an atom like it attacks. Protons on N, O, S and halogens are free to move, so the names are of the starting forms.", "total_charge": 0, "method": {"search": "A learned potential (OrbMol-v2), with a correction for the solvent that we fitted to DFT, searched at random for the complexes, intermediates and saddles, with protons passing directly or by way of the other molecules. It kept only paths on which the named etchant breaks the named bond, though a water may bind the centre too, and which leave the cluster's other bonds whole. So an attack by another of the molecules, on another bond or on a capping group may be faster. Most of that search ran on a quicker network that we taught to copy the potential, which then refined the lowest. All structures are closed shells, so no path by way of radicals, or of the solid's own electrons and holes, was searched.", "structures_and_vibrations": "B3LYP-D4 in PySCF, in a C-PCM continuum of water with SMD's radii (but at least 2 Å for metals), then converged the lowest candidates, followed each saddle downhill to both its ends by relaxations in short steps, and gave the vibrations, by differences of its forces. Its basis is def2-SVP on H to F, and def2-TZVP on heavier atoms without the main groups' f functions, with diffuse functions on N, chalcogens and halogens. Every structure, vibration and energy here is from DFT or beyond. ", "energies": "Final energies are single points by PySCF, in the def2-TZVPD basis with density fitting, in SMD's continuum of water at 25 °C, with SMD18's radii for Br and I and at least 2 Å for each metal. Elements past Kr have def2's scalar-relativistic core potentials, and there is no other relativity, no spin–orbit coupling and no counterpoise correction. The second continuum is C-PCM, with 1.2 times the van der Waals radii (1.32 Å for H, and at least 2.4 Å for metals) and no surface tensions. The values in a vacuum are on the same structures. There most ions with two or more negative charges don't bind their last electrons, which only the basis holds in. CCSD(T) is a composite estimate of its basis limit in a vacuum, with ωB97M-V's solvation energy added: Hartree–Fock in quadruple zeta, MP2's correlation extrapolated from triple and quadruple zeta (both by PySCF), and Psi4's DLPNO-CCSD(T) less its local MP2 in triple zeta, with its normal cut-offs, but for a tight one on pairs and looser ones on triples. The bases are jun-cc-pV(n+d)Z for H, B to F and Al to Cl, cc-pwCVnZ for the d block, and aug-cc-pwCVnZ less its highest diffuse shell for the heavier p block, with core potentials from Cu on. The d block's outer cores and the heavier p block's d shells are correlated, and other cores are frozen. On 14 small reactions of ours, the local approximation was 0.014 eV (0.6% of their mean size) from canonical CCSD(T) on average, and at most 0.04 eV (3%), and bound every complex a little too weakly.", "charges_and_bond_orders": "Charges, Wiberg's bond orders (both in intrinsic atomic orbitals) and frontier levels are ωB97M-V's in SMD. Atoms are numbered by their lines in that point's own structure, and angles are in degrees.", "free_energies": "A free energy adds to each method's energy the zero-point and thermal terms of a rigid rotor and harmonic oscillator, with Grimme's free-rotor entropy for soft modes, at 1 mol/L. Each state is the lowest arrangement that was found for it, with no symmetry number or entropy of conformers, so values are for one bond. Changes of conformer and of hydrogen bonds, the moves of protons away from an intermediate's centre or within the reactants' and products' complexes, and a metal's uptake of water are all taken to be fast.", "barriers_and_rates": "The barrier is the largest rise in free energy along the path, from the separate reactants, their complex, or any intermediate that is reached before that rise's top. B3LYP-D4, with estimated thermal terms, judges which minima off the path are so reached. But where such a minimum seemed deep enough to raise the barrier, and its way in lay within about 30 kJ/mol of that top, ωB97M-V at 25 °C settles it for all methods. Every method's barrier is along the path that is lowest by ωB97M-V, which needn't be its own lowest. Rates are Eyring's, with no tunnelling or recrossing. The continuum is that of pure water at 25 °C at every temperature, which is a rough stand-in for a hot or concentrated bath, and its own entropy is counted in the energy. Bringing molecules together costs a gas's entropy here, so a barrier from the separate reactants probably grows too fast with temperature, by roughly 15 kJ/mol in 100 K, and these rates give no reliable activation energy."}, "known_errors": "These calculations missed their check against measurements, in every method. On 31 measured rates of molecules in water, ωB97M-V's barriers are 13 kJ/mol (17%) off on average, which is over a hundredfold in rate. It orders 49 of 53 clearly different pairs of molecules' rates rightly, but its differences are about as far off as the measured ones are large. Against 19 etch rates of Si, Ge and their compounds, each taken as one site's barrier, it's 27 kJ/mol (30%) off, and orders only 16 of 21 clear pairs rightly, so it doesn't predict selectivities. Its 22 activation energies are 30 kJ/mol (51%) too low on average. No molecule tested an oxidation, fluoride's attack on Si, or any bond of Si or Ge but Si–O, and nothing tested HfO₂, ZrO₂, a low-k film or any III–V compound but AlN. For Si–O bonds, ωB97M-V's barriers are 13 kJ/mol (19%) too high on average for four methylsiloxanes with H₃O⁺ and OH⁻, but 30 (30%) too low against six etch rates of silica. In our own tests, three new searches in place of the one, with an earlier and less thorough way of following them up, moved 102 barriers by 4 kJ/mol (6%) on average, 13 of them by over 10, and by at most 26. Converging and vibrating the structures again in a triple-zeta basis on every atom moved 21 smaller cases' barriers by 1.2 kJ/mol (1.4%) on average, and by at most 4. The forces leave out the grid's response. Adding it, on a finer grid, moved 34 structures' free energies by 0.3 kJ/mol on average (0.4% of a typical barrier), and by at most 3.", "separate_reactants": {"about": "The zero of every level is the cluster alone at 1 mol/L, and the etchant together with its waters at 13.8 mol/L, which is pure water's 55.3 shared among such clusters, each in the continuum.", "cluster": {"centre": "Si2", "centre's_charge": 1.79, "centre's_neighbours": [{"atoms": "Si2–O5", "group": "O(Si), which leaves", "length_ang": 1.659, "bond_order": 0.67, "charge": -1.03, "hydrogen_bonds_accepted": 0}, {"atoms": "Si2–N1", "group": "NH₂", "length_ang": 1.719, "bond_order": 0.79, "charge": -1.06, "hydrogen_bonds_accepted": 0, "angle_from_the_leaving_atom": 104}, {"atoms": "Si2–N3", "group": "NH₂", "length_ang": 1.704, "bond_order": 0.83, "charge": -1.06, "hydrogen_bonds_accepted": 0, "angle_from_the_leaving_atom": 118}, {"atoms": "Si2–N4", "group": "NH₂", "length_ang": 1.715, "bond_order": 0.81, "charge": -1.06, "hydrogen_bonds_accepted": 0, "angle_from_the_leaving_atom": 103}], "highest_filled_eV": -9.337, "lowest_empty_eV": 0.83}, "etchant_with_its_waters": {"molecules": "4 H₂O", "highest_filled_eV": -11.552}}, "mechanism": "associative: the centre takes a new group, and the bond breaks afterwards", "lowest_path_found": [{"point": "the reactants' complex", "molecules": "Si₂H₉N₃O + 4 H₂O", "free_energy_at_25_C_kJ_per_mol": {"ωB97M-V": 12.6, "PBE0-D3(BJ)": 3.0, "r²SCAN-D4": 5.9, "LC-ωPBE-D3(BJ)": 8.3, "CCSD(T)": 14.8, "ωB97M-V in C-PCM": 20.9}, "energy_without_thermal_terms_by_ωB97M-V_kJ_per_mol": -36.1, "centre": "Si2", "centre's_charge": 1.81, "centre's_neighbours": [{"atoms": "Si2–O5", "group": "O(Si), which leaves", "length_ang": 1.646, "bond_order": 0.71, "charge": -1.01, "hydrogen_bonds_accepted": 0}, {"atoms": "Si2–N1", "group": "NH₂", "length_ang": 1.72, "bond_order": 0.8, "charge": -1.02, "hydrogen_bonds_accepted": 1, "angle_from_the_leaving_atom": 112}, {"atoms": "Si2–N3", "group": "NH₂", "length_ang": 1.722, "bond_order": 0.79, "charge": -1.02, "hydrogen_bonds_accepted": 1, "angle_from_the_leaving_atom": 114}, {"atoms": "Si2–N4", "group": "NH₂", "length_ang": 1.725, "bond_order": 0.77, "charge": -1.02, "hydrogen_bonds_accepted": 1, "angle_from_the_leaving_atom": 105}]}, {"point": "saddle 1", "what": "Between the two ends of its descents, Si2–O9 forms and H15 moves from O10 to N4.", "unstable_mode_per_cm": "501i", "that_mode_mostly_changes": ["O10–H15", "N4–H15"], "free_energy_at_25_C_kJ_per_mol": {"ωB97M-V": 72.2, "PBE0-D3(BJ)": 64.0, "r²SCAN-D4": 56.0, "LC-ωPBE-D3(BJ)": 65.8, "CCSD(T)": 79.8, "ωB97M-V in C-PCM": 80.9}, "energy_without_thermal_terms_by_ωB97M-V_kJ_per_mol": 30.2, "centre": "Si2", "centre's_charge": 1.75, "centre's_neighbours": [{"atoms": "Si2–O5", "group": "O(Si), which leaves", "length_ang": 1.718, "bond_order": 0.59, "charge": -1.04, "hydrogen_bonds_accepted": 0}, {"atoms": "Si2–N1", "group": "NH₂", "length_ang": 1.717, "bond_order": 0.82, "charge": -1.04, "hydrogen_bonds_accepted": 0, "angle_from_the_leaving_atom": 97}, {"atoms": "Si2–N3", "group": "NH₂", "length_ang": 1.715, "bond_order": 0.82, "charge": -1.04, "hydrogen_bonds_accepted": 0, "angle_from_the_leaving_atom": 96}, {"atoms": "Si2–N4", "group": "NH₃", "length_ang": 1.831, "bond_order": 0.57, "charge": -0.85, "hydrogen_bonds_accepted": 0, "angle_from_the_leaving_atom": 92}, {"atoms": "Si2–O9", "group": "OH₂", "length_ang": 2.023, "bond_order": 0.33, "charge": -0.73, "hydrogen_bonds_accepted": 0, "angle_from_the_leaving_atom": 177}], "other_changing_bonds": [{"atoms": "N4–H15", "length_ang": 1.188, "bond_order": 0.54}, {"atoms": "O10–H15", "length_ang": 1.354, "bond_order": 0.32}]}, {"point": "intermediate 1", "what": "an adduct", "molecules": "Si₂H₁₂N₃O₂⁺ + OH⁻ + 2 H₂O", "free_energy_at_25_C_kJ_per_mol": {"ωB97M-V": 71.4, "PBE0-D3(BJ)": 63.0, "r²SCAN-D4": 56.4, "LC-ωPBE-D3(BJ)": 64.1, "CCSD(T)": 78.9, "ωB97M-V in C-PCM": 78.3}, "energy_without_thermal_terms_by_ωB97M-V_kJ_per_mol": 27.9, "centre": "Si2", "centre's_charge": 1.77, "centre's_neighbours": [{"atoms": "Si2–O5", "group": "O(Si), which leaves", "length_ang": 1.699, "bond_order": 0.61, "charge": -1.03, "hydrogen_bonds_accepted": 0}, {"atoms": "Si2–N1", "group": "NH₂", "length_ang": 1.708, "bond_order": 0.84, "charge": -1.04, "hydrogen_bonds_accepted": 0, "angle_from_the_leaving_atom": 98}, {"atoms": "Si2–N3", "group": "NH₃", "length_ang": 1.851, "bond_order": 0.53, "charge": -0.81, "hydrogen_bonds_accepted": 0, "angle_from_the_leaving_atom": 92}, {"atoms": "Si2–N4", "group": "NH₂", "length_ang": 1.705, "bond_order": 0.84, "charge": -1.04, "hydrogen_bonds_accepted": 0, "angle_from_the_leaving_atom": 98}, {"atoms": "Si2–O7", "group": "OH₂", "length_ang": 2.079, "bond_order": 0.3, "charge": -0.73, "hydrogen_bonds_accepted": 0, "angle_from_the_leaving_atom": 176}]}, {"point": "saddle 2", "what": "Between the two ends of its descents, H21 moves from O7 to O8 and H23 moves from O8 to O9.", "unstable_mode_per_cm": "656i", "that_mode_mostly_changes": ["O9–H23", "O8–H23"], "free_energy_at_25_C_kJ_per_mol": {"ωB97M-V": 68.8, "PBE0-D3(BJ)": 57.0, "r²SCAN-D4": 48.2, "LC-ωPBE-D3(BJ)": 58.7, "CCSD(T)": 77.2, "ωB97M-V in C-PCM": 74.2}, "energy_without_thermal_terms_by_ωB97M-V_kJ_per_mol": 29.6, "note": "By ωB97M-V, with the thermal terms, it lies under a neighbouring minimum, and so is no barrier from that side.", "centre": "Si2", "centre's_charge": 1.76, "centre's_neighbours": [{"atoms": "Si2–O5", "group": "O(Si), which leaves", "length_ang": 1.719, "bond_order": 0.59, "charge": -1.04, "hydrogen_bonds_accepted": 0}, {"atoms": "Si2–N1", "group": "NH₂", "length_ang": 1.712, "bond_order": 0.83, "charge": -1.04, "hydrogen_bonds_accepted": 0, "angle_from_the_leaving_atom": 96}, {"atoms": "Si2–N3", "group": "NH₃", "length_ang": 1.87, "bond_order": 0.51, "charge": -0.8, "hydrogen_bonds_accepted": 0, "angle_from_the_leaving_atom": 90}, {"atoms": "Si2–N4", "group": "NH₂", "length_ang": 1.709, "bond_order": 0.83, "charge": -1.04, "hydrogen_bonds_accepted": 0, "angle_from_the_leaving_atom": 96}, {"atoms": "Si2–O7", "group": "OH₂", "length_ang": 1.961, "bond_order": 0.37, "charge": -0.74, "hydrogen_bonds_accepted": 0, "angle_from_the_leaving_atom": 175}], "other_changing_bonds": [{"atoms": "O7–H21", "length_ang": 1.083, "bond_order": 0.56}, {"atoms": "O8–H21", "length_ang": 1.389, "bond_order": 0.28}, {"atoms": "O8–H23", "length_ang": 1.15, "bond_order": 0.49}, {"atoms": "O9–H23", "length_ang": 1.286, "bond_order": 0.37}]}, {"point": "intermediate 2", "what": "an adduct", "molecules": "Si₂H₁₁N₃O₂ + 3 H₂O", "free_energy_at_25_C_kJ_per_mol": {"ωB97M-V": -9.3, "PBE0-D3(BJ)": -15.0, "r²SCAN-D4": -19.0, "LC-ωPBE-D3(BJ)": -13.1, "CCSD(T)": -6.2, "ωB97M-V in C-PCM": -2.4}, "energy_without_thermal_terms_by_ωB97M-V_kJ_per_mol": -76.9, "centre": "Si2", "centre's_charge": 1.77, "centre's_neighbours": [{"atoms": "Si2–O5", "group": "O(Si), which leaves", "length_ang": 1.741, "bond_order": 0.57, "charge": -1.03, "hydrogen_bonds_accepted": 0}, {"atoms": "Si2–N1", "group": "NH₃", "length_ang": 2.026, "bond_order": 0.4, "charge": -0.77, "hydrogen_bonds_accepted": 0, "angle_from_the_leaving_atom": 179}, {"atoms": "Si2–N3", "group": "NH₂", "length_ang": 1.753, "bond_order": 0.74, "charge": -1.0, "hydrogen_bonds_accepted": 1, "angle_from_the_leaving_atom": 94}, {"atoms": "Si2–N4", "group": "NH₂", "length_ang": 1.76, "bond_order": 0.73, "charge": -1.0, "hydrogen_bonds_accepted": 1, "angle_from_the_leaving_atom": 93}, {"atoms": "Si2–O9", "group": "OH", "length_ang": 1.687, "bond_order": 0.69, "charge": -0.93, "hydrogen_bonds_accepted": 0, "angle_from_the_leaving_atom": 94}]}, {"point": "saddle 3", "what": "Between the two ends of its descents, H26 moves from O10 to N3.", "unstable_mode_per_cm": "1002i", "that_mode_mostly_changes": ["O10–H26", "N3–H26"], "free_energy_at_25_C_kJ_per_mol": {"ωB97M-V": 16.4, "PBE0-D3(BJ)": 4.8, "r²SCAN-D4": -4.0, "LC-ωPBE-D3(BJ)": 6.4, "CCSD(T)": 21.2, "ωB97M-V in C-PCM": 28.0}, "energy_without_thermal_terms_by_ωB97M-V_kJ_per_mol": -38.4, "centre": "Si2", "centre's_charge": 1.79, "centre's_neighbours": [{"atoms": "Si2–O5", "group": "O(Si), which leaves", "length_ang": 1.666, "bond_order": 0.65, "charge": -1.02, "hydrogen_bonds_accepted": 0}, {"atoms": "Si2–N1", "group": "NH₃", "length_ang": 2.017, "bond_order": 0.4, "charge": -0.76, "hydrogen_bonds_accepted": 0, "angle_from_the_leaving_atom": 86}, {"atoms": "Si2–N3", "group": "NH₃", "length_ang": 1.87, "bond_order": 0.56, "charge": -0.88, "hydrogen_bonds_accepted": 0, "angle_from_the_leaving_atom": 93}, {"atoms": "Si2–N4", "group": "NH₂", "length_ang": 1.744, "bond_order": 0.76, "charge": -1.01, "hydrogen_bonds_accepted": 1, "angle_from_the_leaving_atom": 118}, {"atoms": "Si2–O9", "group": "OH", "length_ang": 1.662, "bond_order": 0.74, "charge": -0.94, "hydrogen_bonds_accepted": 0, "angle_from_the_leaving_atom": 117}], "other_changing_bonds": [{"atoms": "N3–H26", "length_ang": 1.268, "bond_order": 0.47}, {"atoms": "O10–H26", "length_ang": 1.25, "bond_order": 0.4}]}, {"point": "intermediate 3", "what": "an adduct", "molecules": "Si₂H₁₂N₃O₂⁺ + OH⁻ + 2 H₂O", "free_energy_at_25_C_kJ_per_mol": {"ωB97M-V": -3.2, "PBE0-D3(BJ)": -10.8, "r²SCAN-D4": -19.7, "LC-ωPBE-D3(BJ)": -10.8, "CCSD(T)": 1.9, "ωB97M-V in C-PCM": 3.2}, "energy_without_thermal_terms_by_ωB97M-V_kJ_per_mol": -64.1, "centre": "Si2", "centre's_charge": 1.78, "centre's_neighbours": [{"atoms": "Si2–O5", "group": "O(Si), which leaves", "length_ang": 1.672, "bond_order": 0.64, "charge": -1.03, "hydrogen_bonds_accepted": 0}, {"atoms": "Si2–N1", "group": "NH₃", "length_ang": 1.984, "bond_order": 0.42, "charge": -0.76, "hydrogen_bonds_accepted": 0, "angle_from_the_leaving_atom": 89}, {"atoms": "Si2–N3", "group": "NH₃", "length_ang": 1.953, "bond_order": 0.46, "charge": -0.77, "hydrogen_bonds_accepted": 0, "angle_from_the_leaving_atom": 90}, {"atoms": "Si2–N4", "group": "NH₂", "length_ang": 1.714, "bond_order": 0.82, "charge": -1.05, "hydrogen_bonds_accepted": 0, "angle_from_the_leaving_atom": 120}, {"atoms": "Si2–O10", "group": "OH", "length_ang": 1.64, "bond_order": 0.78, "charge": -0.97, "hydrogen_bonds_accepted": 0, "angle_from_the_leaving_atom": 114}]}, {"point": "saddle 4", "what": "Between the two ends of its descents, Si2–O9 forms.", "unstable_mode_per_cm": "177i", "that_mode_mostly_changes": ["Si2–O9"], "free_energy_at_25_C_kJ_per_mol": {"ωB97M-V": 50.6, "PBE0-D3(BJ)": 48.1, "r²SCAN-D4": 37.3, "LC-ωPBE-D3(BJ)": 47.1, "CCSD(T)": 59.0, "ωB97M-V in C-PCM": 58.2}, "energy_without_thermal_terms_by_ωB97M-V_kJ_per_mol": -15.7, "centre": "Si2", "centre's_charge": 1.76, "centre's_neighbours": [{"atoms": "Si2–O5", "group": "O(Si), which leaves", "length_ang": 1.687, "bond_order": 0.63, "charge": -1.03, "hydrogen_bonds_accepted": 0}, {"atoms": "Si2–N1", "group": "NH₃", "length_ang": 1.96, "bond_order": 0.45, "charge": -0.76, "hydrogen_bonds_accepted": 0, "angle_from_the_leaving_atom": 93}, {"atoms": "Si2–N3", "group": "NH₃", "length_ang": 1.96, "bond_order": 0.45, "charge": -0.76, "hydrogen_bonds_accepted": 0, "angle_from_the_leaving_atom": 93}, {"atoms": "Si2–N4", "group": "NH₂", "length_ang": 1.747, "bond_order": 0.78, "charge": -1.02, "hydrogen_bonds_accepted": 0, "angle_from_the_leaving_atom": 106}, {"atoms": "Si2–O9", "group": "OH", "length_ang": 2.575, "bond_order": 0.15, "charge": -0.94, "hydrogen_bonds_accepted": 2, "angle_from_the_leaving_atom": 172}, {"atoms": "Si2–O10", "group": "OH", "length_ang": 1.695, "bond_order": 0.67, "charge": -0.93, "hydrogen_bonds_accepted": 0, "angle_from_the_leaving_atom": 98}]}, {"point": "intermediate 4", "what": "an adduct", "molecules": "Si₂H₁₃N₃O₃ + 2 H₂O", "free_energy_at_25_C_kJ_per_mol": {"ωB97M-V": -14.4, "PBE0-D3(BJ)": -13.3, "r²SCAN-D4": -23.9, "LC-ωPBE-D3(BJ)": -19.0, "CCSD(T)": -10.0, "ωB97M-V in C-PCM": -3.2}, "energy_without_thermal_terms_by_ωB97M-V_kJ_per_mol": -89.4, "centre": "Si2", "centre's_charge": 1.75, "centre's_neighbours": [{"atoms": "Si2–O5", "group": "O(Si), which leaves", "length_ang": 1.756, "bond_order": 0.55, "charge": -1.04, "hydrogen_bonds_accepted": 0}, {"atoms": "Si2–N1", "group": "NH₃", "length_ang": 1.991, "bond_order": 0.42, "charge": -0.74, "hydrogen_bonds_accepted": 0, "angle_from_the_leaving_atom": 89}, {"atoms": "Si2–N3", "group": "NH₃", "length_ang": 1.992, "bond_order": 0.41, "charge": -0.75, "hydrogen_bonds_accepted": 0, "angle_from_the_leaving_atom": 89}, {"atoms": "Si2–N4", "group": "NH₂", "length_ang": 1.825, "bond_order": 0.63, "charge": -0.98, "hydrogen_bonds_accepted": 1, "angle_from_the_leaving_atom": 90}, {"atoms": "Si2–O9", "group": "OH", "length_ang": 1.767, "bond_order": 0.58, "charge": -0.94, "hydrogen_bonds_accepted": 0, "angle_from_the_leaving_atom": 90}, {"atoms": "Si2–O10", "group": "OH", "length_ang": 1.772, "bond_order": 0.56, "charge": -0.91, "hydrogen_bonds_accepted": 1, "angle_from_the_leaving_atom": 178}]}, {"point": "saddle 5", "what": "Between the two ends of its descents, Si2–O5 breaks.", "unstable_mode_per_cm": "129i", "that_mode_mostly_changes": ["Si2–O5"], "free_energy_at_25_C_kJ_per_mol": {"ωB97M-V": 31.4, "PBE0-D3(BJ)": 32.3, "r²SCAN-D4": 21.3, "LC-ωPBE-D3(BJ)": 28.1, "CCSD(T)": 39.0, "ωB97M-V in C-PCM": 45.8}, "energy_without_thermal_terms_by_ωB97M-V_kJ_per_mol": -33.9, "centre": "Si2", "centre's_charge": 1.77, "centre's_neighbours": [{"atoms": "Si2–O5", "group": "O(Si), which leaves", "length_ang": 2.478, "bond_order": 0.16, "charge": -1.04, "hydrogen_bonds_accepted": 2}, {"atoms": "Si2–N1", "group": "NH₂", "length_ang": 1.75, "bond_order": 0.77, "charge": -1.03, "hydrogen_bonds_accepted": 0, "angle_from_the_leaving_atom": 85}, {"atoms": "Si2–N3", "group": "NH₃", "length_ang": 1.964, "bond_order": 0.44, "charge": -0.75, "hydrogen_bonds_accepted": 0, "angle_from_the_leaving_atom": 82}, {"atoms": "Si2–N4", "group": "NH₃", "length_ang": 1.959, "bond_order": 0.45, "charge": -0.76, "hydrogen_bonds_accepted": 0, "angle_from_the_leaving_atom": 87}, {"atoms": "Si2–O9", "group": "OH", "length_ang": 1.694, "bond_order": 0.65, "charge": -0.94, "hydrogen_bonds_accepted": 0, "angle_from_the_leaving_atom": 170}, {"atoms": "Si2–O10", "group": "OH", "length_ang": 1.698, "bond_order": 0.66, "charge": -0.93, "hydrogen_bonds_accepted": 0, "angle_from_the_leaving_atom": 76}], "other_imaginary_modes_counted_as_real_per_cm": ["15i"]}, {"point": "the products' complex", "molecules": "SiH₁₀N₃O₂⁺ + SiH₃O⁻ + 2 H₂O", "free_energy_at_25_C_kJ_per_mol": {"ωB97M-V": -16.3, "PBE0-D3(BJ)": -24.9, "r²SCAN-D4": -34.6, "LC-ωPBE-D3(BJ)": -22.2, "CCSD(T)": -13.8, "ωB97M-V in C-PCM": -4.4}, "energy_without_thermal_terms_by_ωB97M-V_kJ_per_mol": -87.7, "centre": "Si2", "centre's_charge": 1.79, "centre's_neighbours": [{"atoms": "Si2–O5", "group": "O(Si), which leaves", "length_ang": 3.984, "bond_order": 0, "charge": -1.06, "hydrogen_bonds_accepted": 3}, {"atoms": "Si2–N1", "group": "NH₃", "length_ang": 1.952, "bond_order": 0.47, "charge": -0.78, "hydrogen_bonds_accepted": 0}, {"atoms": "Si2–N3", "group": "NH₃", "length_ang": 1.965, "bond_order": 0.43, "charge": -0.76, "hydrogen_bonds_accepted": 0}, {"atoms": "Si2–N4", "group": "NH₂", "length_ang": 1.731, "bond_order": 0.78, "charge": -1.03, "hydrogen_bonds_accepted": 1}, {"atoms": "Si2–O9", "group": "OH", "length_ang": 1.654, "bond_order": 0.74, "charge": -0.94, "hydrogen_bonds_accepted": 0}, {"atoms": "Si2–O10", "group": "OH", "length_ang": 1.674, "bond_order": 0.7, "charge": -0.92, "hydrogen_bonds_accepted": 0}]}], "another_path": {"mechanism": "associative: the centre takes a new group, and the bond breaks afterwards", "points": ["the reactants' complex", "saddle 1", "intermediate 1", "saddle 2", "intermediate 2", {"point": "saddle 6", "what": "Between the two ends of its descents, Si2–O5 breaks.", "unstable_mode_per_cm": "73i", "that_mode_mostly_changes": ["Si2–O5"], "free_energy_at_25_C_kJ_per_mol": {"ωB97M-V": 58.8, "PBE0-D3(BJ)": 53.9, "r²SCAN-D4": 47.4, "LC-ωPBE-D3(BJ)": 56.3, "CCSD(T)": 66.5, "ωB97M-V in C-PCM": 64.9}, "energy_without_thermal_terms_by_ωB97M-V_kJ_per_mol": 8.5, "centre": "Si2", "centre's_charge": 1.81, "centre's_neighbours": [{"atoms": "Si2–O5", "group": "O(Si), which leaves", "length_ang": 2.665, "bond_order": 0.11, "charge": -1.05, "hydrogen_bonds_accepted": 2}, {"atoms": "Si2–N1", "group": "NH₃", "length_ang": 1.841, "bond_order": 0.53, "charge": -0.8, "hydrogen_bonds_accepted": 0, "angle_from_the_leaving_atom": 78}, {"atoms": "Si2–N3", "group": "NH₂", "length_ang": 1.693, "bond_order": 0.85, "charge": -1.04, "hydrogen_bonds_accepted": 0, "angle_from_the_leaving_atom": 78}, {"atoms": "Si2–N4", "group": "NH₂", "length_ang": 1.693, "bond_order": 0.86, "charge": -1.04, "hydrogen_bonds_accepted": 0, "angle_from_the_leaving_atom": 76}, {"atoms": "Si2–O9", "group": "OH", "length_ang": 1.664, "bond_order": 0.72, "charge": -0.92, "hydrogen_bonds_accepted": 0, "angle_from_the_leaving_atom": 174}]}, "the products' complex"]}, "a_third_path": {"mechanism": "associative: the centre takes a new group, and the bond breaks afterwards", "points": ["the reactants' complex", {"point": "saddle 7", "what": "Between the two ends of its descents, Si2–O10 forms, H20 moves from O10 to O7 and H25 moves from O7 to N3.", "unstable_mode_per_cm": "140i", "that_mode_mostly_changes": ["Si2–O10"], "free_energy_at_25_C_kJ_per_mol": {"ωB97M-V": 81.2, "PBE0-D3(BJ)": 72.0, "r²SCAN-D4": 66.6, "LC-ωPBE-D3(BJ)": 75.8, "CCSD(T)": 87.9, "ωB97M-V in C-PCM": 88.2}, "energy_without_thermal_terms_by_ωB97M-V_kJ_per_mol": 26.0, "centre": "Si2", "centre's_charge": 1.79, "centre's_neighbours": [{"atoms": "Si2–O5", "group": "O(Si), which leaves", "length_ang": 1.666, "bond_order": 0.67, "charge": -1.02, "hydrogen_bonds_accepted": 0}, {"atoms": "Si2–N1", "group": "NH₂", "length_ang": 1.698, "bond_order": 0.87, "charge": -1.03, "hydrogen_bonds_accepted": 0, "angle_from_the_leaving_atom": 101}, {"atoms": "Si2–N3", "group": "NH₃", "length_ang": 1.846, "bond_order": 0.55, "charge": -0.8, "hydrogen_bonds_accepted": 0, "angle_from_the_leaving_atom": 97}, {"atoms": "Si2–N4", "group": "NH₂", "length_ang": 1.716, "bond_order": 0.81, "charge": -1.01, "hydrogen_bonds_accepted": 1, "angle_from_the_leaving_atom": 99}, {"atoms": "Si2–O10", "group": "OH₂", "length_ang": 2.337, "bond_order": 0.2, "charge": -0.79, "hydrogen_bonds_accepted": 0, "angle_from_the_leaving_atom": 177}], "other_changing_bonds": [{"atoms": "N3–H25", "length_ang": 1.078, "bond_order": 0.7}, {"atoms": "O7–H20", "length_ang": 1.505, "bond_order": 0.22}, {"atoms": "O10–H20", "length_ang": 1.038, "bond_order": 0.64}]}, "intermediate 2", "saddle 6", "the products' complex"]}, "other_minima": [{"point": "intermediate 5", "what": "an adduct", "molecules": "Si₂H₁₁N₃O₂ + 3 H₂O", "free_energy_at_25_C_kJ_per_mol": {"ωB97M-V": -24.0, "PBE0-D3(BJ)": -28.4, "r²SCAN-D4": -36.1, "LC-ωPBE-D3(BJ)": -32.2, "CCSD(T)": -22.7, "ωB97M-V in C-PCM": -9.9}, "energy_without_thermal_terms_by_ωB97M-V_kJ_per_mol": -75.1, "centre": "Si2", "centre's_charge": 1.76, "centre's_neighbours": [{"atoms": "Si2–O5", "group": "O(Si), which leaves", "length_ang": 1.679, "bond_order": 0.63, "charge": -1.03, "hydrogen_bonds_accepted": 0}, {"atoms": "Si2–N1", "group": "NH₃", "length_ang": 2.003, "bond_order": 0.41, "charge": -0.76, "hydrogen_bonds_accepted": 0, "angle_from_the_leaving_atom": 89}, {"atoms": "Si2–N3", "group": "NH₃", "length_ang": 2.007, "bond_order": 0.4, "charge": -0.76, "hydrogen_bonds_accepted": 0, "angle_from_the_leaving_atom": 89}, {"atoms": "Si2–N4", "group": "NH₂", "length_ang": 1.72, "bond_order": 0.81, "charge": -1.04, "hydrogen_bonds_accepted": 0, "angle_from_the_leaving_atom": 118}, {"atoms": "Si2–O10", "group": "O", "length_ang": 1.607, "bond_order": 0.88, "charge": -1.04, "hydrogen_bonds_accepted": 3, "angle_from_the_leaving_atom": 115}], "imaginary_modes_counted_as_real_per_cm": ["22i"]}], "net_reaction": {"about": "That bond's reaction with the neutral reagent, between separate molecules in the continuum with no explicit water, each at 1 mol/L but for water, which is pure. Against eight measured equilibria, ωB97M-V's net reactions are 28 kJ/mol (109%) too favourable for the four in which HF replaces a borate's OH, and 6 (47%) off on average for the rest.", "smiles": "N[Si](N)(N)O[SiH3] + O >> N[Si](N)(N)O + O[SiH3]", "free_energy_at_25_C_kJ_per_mol": {"ωB97M-V": 6.8, "PBE0-D3(BJ)": 7.5, "r²SCAN-D4": 6.6, "LC-ωPBE-D3(BJ)": 8.8, "CCSD(T)": 8.6, "ωB97M-V in C-PCM": 7.3}, "energy_without_thermal_terms_by_ωB97M-V_kJ_per_mol": 20.9}, "other_saddles_or_held_points": {"about": "These are the structures' own B3LYP-D4 energies, with no thermal terms, above the reactants' complex. None is on the paths above.", "list": [{"between": ["intermediate 4", "an adduct"], "is_a_saddle": true, "energy_kJ_per_mol": -12.8, "changing_bonds_ang": ["N–H 1.30", "O–H 1.22"]}, {"between": ["intermediate 5", "intermediate 2"], "is_a_saddle": true, "energy_kJ_per_mol": 14.0, "changing_bonds_ang": ["N–H 1.26", "O–H 1.25", "O–H 1.71"]}, {"between": ["intermediate 5", "intermediate 4"], "is_a_saddle": true, "energy_kJ_per_mol": 48.7, "changing_bonds_ang": ["Si–O 2.57"]}]}, "starts_in_the_search": 9168, "series": ["Si–OSiH₃, with OH or NH₂ on the centre, in which what changes is the number of NH₂ groups on the centre", "Si(NH₂)₃ bound to SiH₃ through a bridge, in which what changes is the bridge", "Si(NH₂)₃–OSiH₃ with each etchant"], "structures_ang": {"the separate cluster": ["N 0.515 0.556 1.552", "Si 0.456 -0.465 0.170", "N 1.905 -0.155 -0.669", "N 0.337 -2.172 0.287", "O -0.969 -0.055 -0.574", "Si -1.861 1.277 -0.934", "H 1.341 0.540 2.148", "H -0.322 0.682 2.118", "H 2.292 0.783 -0.733", "H 2.198 -0.735 -1.451", "H 1.093 -2.695 0.724", "H -0.562 -2.594 0.513", "H -2.486 1.834 0.292", "H -1.013 2.325 -1.558", "H -2.925 0.875 -1.884"], "the reactants' complex": ["N -1.977 0.400 -1.674", "Si -0.453 0.686 -0.932", "N -0.806 1.130 0.693", "N 0.554 -0.714 -0.894", "O 0.435 1.810 -1.744", "Si 1.883 2.590 -1.803", "O -2.942 -1.972 -0.258", "O 0.937 -2.306 2.754", "O -1.577 -1.249 2.099", "O 2.422 -0.572 1.205", "H -1.967 0.114 -2.654", "H 1.793 -0.551 0.433", "H -0.023 1.458 1.261", "H -1.599 1.756 0.843", "H 0.120 -1.583 -0.581", "H 1.105 -0.906 -1.731", "H 2.931 1.677 -2.320", "H 2.269 3.055 -0.447", "H 1.744 3.753 -2.709", "H -2.671 -1.181 -0.780", "H -2.484 -1.840 0.603", "H 1.123 -3.193 2.411", "H -2.702 1.109 -1.551", "H -1.306 -0.408 1.653", "H -0.725 -1.687 2.324", "H 1.520 -1.702 2.229", "H 2.396 0.325 1.572"], "saddle 1": ["N 1.069 -0.539 1.758", "Si 0.000 -0.572 0.416", "N 0.114 -1.575 -0.971", "N -1.056 0.914 0.244", "O -1.263 -1.451 1.181", "Si -1.585 -2.956 1.709", "O 2.154 2.737 0.878", "O 0.637 1.310 -2.900", "O 1.414 0.544 -0.505", "O -1.815 1.348 -2.141", "H 0.872 -1.096 2.584", "H -0.575 1.781 0.499", "H 0.707 -1.385 -1.771", "H -0.590 -2.279 -1.169", "H -1.442 1.080 -0.867", "H -1.881 0.848 0.845", "H -2.854 -2.935 2.480", "H -0.503 -3.470 2.593", "H -1.741 -3.910 0.576", "H 3.083 2.990 0.761", "H 2.061 2.576 1.830", "H 0.892 2.215 -3.128", "H 2.053 -0.299 1.686", "H 1.721 1.343 0.000", "H 1.175 0.866 -1.430", "H -0.369 1.349 -2.675", "H -2.277 0.567 -2.481"], "intermediate 1": ["N -2.684 0.354 0.625", "Si -0.977 0.294 0.636", "N -0.285 -1.008 -0.483", "N 0.129 1.518 1.066", "O -0.777 -0.691 2.006", "Si -0.961 -0.708 3.625", "O -1.139 1.392 -1.122", "O 1.088 1.656 -2.404", "O 2.145 -0.433 -1.410", "O 2.640 -2.629 -2.749", "H -3.232 1.001 0.067", "H -3.216 -0.040 1.394", "H -0.248 -1.913 -0.004", "H -0.838 -1.145 -1.335", "H 0.698 1.446 1.903", "H 0.343 2.339 0.511", "H -0.066 0.285 4.278", "H -2.363 -0.392 4.010", "H -0.621 -2.060 4.131", "H -1.800 1.087 -1.763", "H -0.276 1.543 -1.647", "H 1.578 2.446 -2.131", "H 1.598 0.847 -2.000", "H 2.778 -0.248 -0.701", "H 0.729 -0.779 -0.812", "H 2.493 -1.767 -2.238", "H 3.265 -2.400 -3.452"], "saddle 2": ["N -2.709 0.426 0.682", "Si -1.001 0.305 0.651", "N -0.374 -1.123 -0.380", "N 0.197 1.445 1.083", "O -0.858 -0.654 2.069", "Si -1.044 -0.546 3.682", "O -1.082 1.278 -1.050", "O 1.005 1.426 -2.364", "O 2.088 -0.555 -1.462", "O 2.974 -2.311 -3.233", "H -3.252 1.051 0.095", "H -3.247 0.059 1.460", "H -0.341 -1.986 0.170", "H -0.961 -1.311 -1.199", "H 0.721 1.373 1.949", "H 0.457 2.253 0.529", "H -0.089 0.429 4.276", "H -2.423 -0.116 4.044", "H -0.792 -1.879 4.287", "H -1.787 1.016 -1.663", "H -0.175 1.382 -1.632", "H 1.503 2.225 -2.134", "H 1.583 0.527 -1.940", "H 2.742 -0.307 -0.792", "H 0.608 -0.944 -0.751", "H 2.672 -1.625 -2.563", "H 3.587 -1.838 -3.815"], "intermediate 2": ["N -1.114 -0.222 -2.017", "Si 0.461 0.623 -1.062", "N -0.717 1.528 -0.131", "N 0.926 -0.998 -0.557", "O 1.827 1.365 -0.280", "Si 2.550 1.435 1.174", "O 0.451 -1.697 2.112", "O -2.956 -1.536 -0.051", "O 0.902 1.165 -2.598", "O -1.779 -0.049 1.942", "H -1.678 0.478 -2.506", "H -0.804 -0.884 -2.734", "H -1.626 1.726 -0.547", "H -0.370 2.377 0.312", "H 0.530 -1.797 -1.049", "H 1.934 -1.140 -0.491", "H 1.571 1.671 2.270", "H 3.284 0.177 1.484", "H 3.531 2.552 1.177", "H 0.232 -2.641 2.110", "H 1.717 1.687 -2.577", "H -2.734 -2.466 0.107", "H -1.039 -0.658 2.165", "H 0.606 -1.464 1.151", "H -1.751 -0.734 -1.383", "H -2.582 -1.050 0.727", "H -1.373 0.552 1.256"], "saddle 3": ["N -0.579 2.478 -0.081", "Si -0.450 0.483 -0.347", "N -0.307 -1.369 -0.564", "N -0.135 0.815 -2.030", "O 0.837 0.554 0.709", "Si 2.247 -0.061 1.250", "O -3.049 -1.923 1.265", "O 2.706 1.063 -2.219", "O -1.969 0.440 0.325", "O -0.566 -2.720 1.541", "H 0.267 2.970 -0.383", "H -1.370 2.906 -0.571", "H 0.576 -1.639 -1.005", "H -1.038 -1.742 -1.177", "H -0.420 1.699 -2.449", "H -0.280 0.063 -2.701", "H 2.680 -1.225 0.437", "H 2.086 -0.499 2.660", "H 3.300 0.984 1.194", "H -2.360 -0.424 0.599", "H -2.136 -2.294 1.491", "H 1.720 0.993 -2.137", "H 2.948 1.794 -1.632", "H -3.478 -1.749 2.116", "H -0.701 2.692 0.912", "H -0.391 -2.030 0.514", "H -0.142 -2.261 2.281"], "intermediate 3": ["N 2.647 0.691 0.420", "Si 0.807 -0.041 0.295", "N -1.004 -0.769 0.224", "N 1.396 -1.551 0.850", "O 0.310 1.109 1.402", "Si 0.082 1.289 3.012", "O -2.796 1.316 -0.993", "O -1.362 -2.368 -2.306", "O -1.273 0.186 -2.764", "O 0.780 0.473 -1.263", "H 2.645 1.688 0.185", "H 3.059 0.611 1.355", "H -1.116 -1.497 -0.500", "H -1.688 -0.030 -0.008", "H 2.376 -1.755 1.025", "H 0.821 -2.385 0.931", "H 1.367 1.140 3.745", "H -0.464 2.645 3.257", "H -0.875 0.275 3.526", "H -2.436 2.194 -0.805", "H -1.159 0.547 -3.654", "H -0.519 -2.753 -2.588", "H -1.320 -1.395 -2.596", "H -2.236 0.957 -1.761", "H 3.297 0.240 -0.232", "H -1.298 -1.177 1.115", "H -0.041 0.359 -1.874"], "saddle 4": ["N 1.132 1.536 -0.632", "Si 0.162 0.233 0.465", "N -0.925 -1.102 1.401", "N 1.140 -1.048 -0.209", "O 0.944 0.716 1.880", "Si 2.318 0.196 2.602", "O -0.643 1.827 -2.997", "O -3.219 -1.476 -0.451", "O -1.275 -0.253 -1.616", "O -1.145 1.309 0.537", "H 1.113 2.448 -0.169", "H 2.117 1.307 -0.791", "H -1.726 -1.420 0.829", "H -1.321 -0.683 2.246", "H 1.652 -0.885 -1.073", "H 0.782 -2.000 -0.219", "H 3.506 0.386 1.729", "H 2.506 1.000 3.835", "H 2.234 -1.238 2.982", "H -0.369 1.539 -3.879", "H -0.732 -0.962 -1.986", "H -2.485 -1.002 -0.989", "H -3.372 -2.316 -0.907", "H -0.943 0.974 -2.512", "H 0.689 1.670 -1.557", "H -0.408 -1.934 1.701", "H -1.733 1.179 -0.220"], "intermediate 4": ["N 1.502 -0.614 0.129", "Si -0.129 0.527 0.069", "N -1.725 1.718 0.121", "N -1.147 -0.920 -0.379", "O -0.379 0.191 1.775", "Si 0.248 0.860 3.118", "O 0.943 -1.236 -3.257", "O 0.113 -3.116 -1.304", "O 0.847 1.936 0.497", "O 0.090 0.820 -1.664", "H 1.317 -1.495 0.615", "H 2.274 -0.159 0.622", "H -1.522 2.599 0.600", "H -2.050 1.958 -0.819", "H -1.765 -1.207 0.380", "H -1.742 -0.740 -1.189", "H -0.153 2.280 3.314", "H -0.273 0.095 4.286", "H 1.734 0.786 3.178", "H 1.597 2.115 -0.085", "H 0.703 -1.998 -2.686", "H -0.582 -3.719 -1.607", "H -0.385 -2.309 -0.912", "H 0.634 -0.458 -2.729", "H 1.844 -0.857 -0.804", "H -2.511 1.284 0.610", "H 0.520 1.658 -1.877"], "saddle 5": ["N 1.308 -0.472 -1.557", "Si -0.197 0.387 -1.314", "N 0.820 1.999 -0.843", "N -1.165 -1.313 -1.420", "O 0.143 -0.117 1.089", "Si 1.539 -0.759 1.591", "O -0.794 1.847 2.620", "O -1.936 -1.709 1.480", "O -0.621 0.920 -2.865", "O -1.562 1.066 -0.567", "H 1.359 -1.479 -1.428", "H 2.195 -0.058 -1.284", "H 1.693 2.122 -1.366", "H 1.061 1.992 0.153", "H -2.067 -1.152 -1.877", "H -1.381 -1.693 -0.487", "H 1.774 -2.144 1.084", "H 1.581 -0.855 3.084", "H 2.732 0.052 1.198", "H 0.013 0.639 -3.538", "H -1.333 1.419 3.301", "H -1.637 -2.471 1.997", "H -0.692 -2.048 -1.953", "H -0.413 1.091 2.085", "H -1.140 -1.101 1.427", "H 0.254 2.836 -1.006", "H -1.535 1.002 0.397"], "the products' complex": ["N -0.156 0.540 1.241", "Si -1.398 -0.794 0.543", "N -2.665 -2.131 -0.141", "N -0.127 -1.969 0.506", "O 1.820 1.261 -0.593", "Si 3.175 1.930 -0.042", "O -0.353 2.329 -1.505", "O 1.559 -1.127 -1.758", "O -1.759 0.110 -0.794", "O -2.427 -0.647 1.856", "H 0.634 0.758 0.578", "H -0.620 1.435 1.425", "H -2.804 -2.920 0.498", "H -2.374 -2.522 -1.043", "H 0.687 -1.854 1.107", "H -0.340 -2.960 0.414", "H 4.402 1.166 -0.435", "H 3.383 3.328 -0.537", "H 3.207 2.017 1.454", "H 0.555 1.986 -1.214", "H -1.255 0.932 -1.021", "H 1.722 -0.224 -1.364", "H 0.952 -1.532 -1.101", "H -0.316 2.373 -2.471", "H 0.273 0.259 2.129", "H -3.587 -1.711 -0.292", "H -2.190 -0.031 2.562"], "saddle 6": ["N -1.576 -0.738 -0.060", "Si -1.238 1.015 0.388", "N -1.095 1.976 -0.998", "N -0.196 1.176 1.712", "O 1.120 0.233 -0.577", "Si 2.320 1.256 -0.922", "O 1.794 -1.706 1.066", "O 0.145 -1.422 -2.326", "O -2.755 1.332 0.994", "O -0.624 -2.451 2.015", "H -1.062 -1.047 -0.908", "H -1.321 -1.402 0.707", "H -0.363 1.863 -1.691", "H -1.925 2.429 -1.373", "H 0.777 0.894 1.665", "H -0.581 1.107 2.651", "H 1.978 2.176 -2.052", "H 2.682 2.132 0.235", "H 3.577 0.552 -1.324", "H 1.544 -0.971 0.420", "H -2.900 2.192 1.413", "H -0.120 -0.931 -3.117", "H -0.772 -3.393 1.843", "H 2.243 -2.376 0.529", "H -2.575 -0.874 -0.254", "H 0.618 -0.748 -1.741", "H 0.304 -2.273 1.707"], "saddle 7": ["N 1.358 1.274 -1.958", "Si 0.657 0.817 -0.481", "N -0.932 -0.100 -0.683", "N 1.403 0.316 0.980", "O 0.007 2.263 0.029", "Si -0.845 3.610 -0.331", "O -0.425 -2.709 -0.308", "O -1.268 -3.162 2.096", "O -0.655 -0.549 2.846", "O 1.477 -1.271 -1.136", "H 1.995 0.700 -2.499", "H 1.455 2.262 -2.179", "H -1.638 0.250 -0.024", "H -1.323 0.039 -1.622", "H 2.110 -0.415 0.947", "H 1.698 1.070 1.599", "H -0.896 4.475 0.872", "H -0.199 4.355 -1.442", "H -2.229 3.255 -0.738", "H 0.782 -1.980 -0.832", "H -0.806 -3.291 -0.981", "H -0.929 -3.050 1.140", "H -0.674 -3.809 2.505", "H 0.046 -0.304 2.200", "H -0.853 -1.164 -0.533", "H -0.874 -1.485 2.627", "H 1.558 -1.397 -2.093"], "intermediate 5": ["N 1.562 -1.445 0.184", "Si -0.163 -0.428 0.190", "N -1.931 0.512 0.331", "N -1.005 -1.926 0.124", "O 0.237 0.174 1.705", "Si 0.087 -0.261 3.274", "O 2.529 0.348 -2.399", "O -1.400 0.713 -3.076", "O 0.199 3.112 -0.694", "O 0.285 0.490 -1.051", "H 1.647 -2.137 0.934", "H 2.346 -0.797 0.292", "H -2.529 0.196 1.100", "H -1.772 1.513 0.472", "H -2.014 -1.999 0.028", "H -0.552 -2.820 -0.037", "H 0.720 0.786 4.112", "H -1.344 -0.390 3.655", "H 0.760 -1.562 3.532", "H 0.776 3.304 0.059", "H 2.531 1.136 -2.960", "H -0.756 0.601 -2.313", "H -1.371 -0.131 -3.549", "H 1.667 0.404 -1.878", "H 1.720 -1.941 -0.698", "H -2.480 0.429 -0.531", "H 0.249 2.115 -0.807"]}, "run_times": ["search by a learned potential (OrbMol-v2) plus a model of solvation (27 atoms): 1,018 s on 32 vCPUs (AMD EPYC).", "convergence of saddles, with the descents to their ends, by B3LYP-D4 in C-PCM water, in PySCF, 10 runs (27 atoms): 370 to 673 s each on 8 vCPUs (AMD EPYC).", "relaxation of the lowest candidates by B3LYP-D4 in C-PCM water, in PySCF, 9 runs (27 atoms): 50 to 483 s each on 8 vCPUs (AMD EPYC, Intel Xeon).", "vibrations by B3LYP-D4 in C-PCM water, in PySCF, 15 runs (15 to 27 atoms): 116 to 943 s each on 16 vCPUs (AMD EPYC, Intel Xeon).", "def2-TZVPD single points in PySCF, in four functionals in SMD water, and in ωB97M-V also in C-PCM and a vacuum, 20 runs (3 to 27 atoms): 18 to 1,022 s each on 4 vCPUs (AMD EPYC).", "search by a learned potential (OrbMol-v2) plus a model of solvation, 3 runs (12 to 15 atoms): 99 to 287 s each on 16 vCPUs (AMD EPYC).", "relaxation of the lowest candidates by B3LYP-D4 in C-PCM water, in PySCF, 5 runs (3 to 15 atoms): 17 to 290 s each on 4 vCPUs (AMD EPYC, Intel Xeon).", "vibrations by B3LYP-D4 in C-PCM water, in PySCF, 4 runs (3 to 12 atoms): 7 to 235 s each on 4 vCPUs (AMD EPYC, Intel Xeon).", "search by a learned potential (OrbMol-v2) plus a model of solvation, 2 runs (3 to 6 atoms): 10 to 18 s each on 4 vCPUs (AMD EPYC)."]}